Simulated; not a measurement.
{"formula": "LiScAs2O7", "space_group": "C2", "property": "relaxed structure and formation energy", "method": {"name": "r²SCAN", "program": "dft", "known_error": "On oxides and halides in our tests, it missed measured formation enthalpies by 0.07 eV per atom and volumes by 1% on average. Its competing phases and elements may have used one too. Put on one zero, their energies agreed within 0.13 meV per atom in nine of ten, but about one magnetic run in fifty ended in another state."}, "notes": ["The hull is built from a list of measured and predicted phases of these elements, in the same method. Most of those were relaxed by a learned potential and then loosely by DFT, which in a few left the potential's cell as it was.", "In our tests the cohesive energies of 22 transition metals missed by 0.4 eV per atom on average, and a compound carries its elements' errors in proportion.", "A label such as O1 counts that element's sites, in the structure's order.", "The formation energy is relative to bcc Li, hcp Sc (ferromagnetic in r²SCAN, unlike the real metal; the moments lower that metal by about 40 meV per Sc atom), black As (not its usual form) and O₂ molecules.", "Our list of phases has no other structure of this formula, so none was compared.", "The gap in r²SCAN is typically 20 to 30% too narrow, by our tests."], "caution": "Some of these results are doubtful; see the notes after them.", "values": {"formation_energy_eV_per_atom": -2.128, "energy_above_hull_meV_per_atom": 0, "cohesive_energy_eV_per_atom": 4.97, "band_gap_eV": 4.65, "gap_is_direct": false, "least_direct_gap_eV": 4.75, "density_g_per_cm3": 3.8, "volume_Å3_per_atom": 12.45, "magnetic_order": "none", "dimensions_of_bonding": 3, "is_polar": true, "nearest_neighbours_Å": {"As–O": 1.66, "Sc–O": 2.03, "Li–O": 2.1}, "neighbours": {"Li": "6 O (2 at 2.10, 2 at 2.18 and 2 at 2.79 Å) [2 more O at 3.04 Å]", "Sc": "6 O (2 at 2.03, 2 at 2.10 and 2 at 2.14 Å) [ScO₆ octahedron, angles 82 to 103°]", "As": "4 O at 1.66 to 1.74 Å [AsO₄ tetrahedron, angles 99 to 118°]", "O1": "2 As at 1.74 Å (139° apart)", "O2 and O4": "1 As at 1.67 to 1.68 Å, 1 Sc at 2.10 to 2.14 Å and 1 Li at 2.10 to 2.18 Å", "O3": "1 As at 1.66 Å, 1 Sc at 2.03 Å (As–O–Sc 153°) and 1 Li at 2.79 Å"}, "shortest_distances_of_other_pairs_Å": {"Li–Sc": 3.25}, "lowest_mixture_of_other_formulas": [{"formula": "ScAsO4", "space_group": "I4_1/amd", "share_of_atoms": 0.545, "formation_energy_eV_per_atom": -2.471, "structure_is_from": "the Materials Project"}, {"formula": "LiAsO3", "space_group": "R-3", "share_of_atoms": 0.455, "formation_energy_eV_per_atom": -1.716, "structure_is_from": "the Materials Project"}], "energy_above_that_mixture_meV_per_atom": 0}, "structure": {"cell": {"a": 6.794, "b": 8.557, "c": 4.857, "beta": 103.97}, "sites": [["Li", "2a", 0, 0, 0], ["Sc", "2a", 0, 0.3798, 0], ["As", "4c", 0.2161, 0.7141, 0.409], ["O", "2b", 0, 0.7861, 0.5], ["O", "4c", 0.1116, 0.1957, 0.2814], ["O", "4c", 0.1755, 0.5415, 0.2506], ["O", "4c", 0.2475, 0.857, 0.1872]], "relaxed_in": "r²SCAN", "before_relaxation": {"source": "a calculated one from the Materials Project", "space_group": "C2", "cell": {"a": 6.898, "b": 8.685, "c": 4.92, "beta": 103.95}, "sites": [["Li", "2a", 0, 0, 0], ["Sc", "2a", 0, 0.3808, 0], ["As", "4c", 0.2168, 0.7142, 0.4089], ["O", "2b", 0, 0.7877, 0.5], ["O", "4c", 0.1109, 0.1966, 0.2791], ["O", "4c", 0.1758, 0.5409, 0.249], ["O", "4c", 0.2481, 0.8584, 0.1865]]}}, "notes_on_the_results": {"notes": ["A learned potential took the relaxation's first steps, and DFT finished it. Its relaxation looked for no distortion of lower symmetry, except any that an order of spins or orbitals brings. A separate calculation of its harmonic phonons, in the same method, gave an imaginary mode. That may mean that the crystal would distort at 0 K. These values are for the structure as given.", "Through its 6 O, Li shares edges with 3 Sc, and corners with 6 As. Through its 6 O, Sc shares edges with 3 Li, and corners with 6 As. Through its 4 O, As shares corners with 3 Li, 3 Sc and 1 As (As–O–As 139°).", "The relaxed crystal is itself among the listed phases, one from the Materials Project, and the Materials Project or the COD lists a sample in its space group.", "No moments survive from a start with parallel spins.", "The band gap is indirect, from the zone-boundary point k = (0, 0, 0.5) to Γ. The least direct gap lies at Γ. Here k is in the reciprocal axes of the conventional cell."]}, "run_times": {"relaxation_and_ground_state": ["r²SCAN single point, 2 runs (11 atoms): 14 s (75 k-points, spin-polarised) and 18 s (288 k-points) on 4 vCPUs (AMD EPYC).", "r²SCAN relaxation (11 atoms, 75 k-points, 6 steps): 14 s on 4 vCPUs (AMD EPYC).", "r²SCAN single point with band energies, 2 runs (11 atoms, 75 k-points): 9 s (bands at 10 k-points) and 22 s (bands at 114 k-points) on 4 vCPUs (AMD EPYC).", "Together these used 5.1 vCPU-minutes."]}}